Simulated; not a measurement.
{"formula": "Y4SnSe2", "space_group": "Cmcm", "property": "plasma frequency and Fermi velocity", "method": {"name": "r²SCAN+rVV10", "program": "The DFT code and BoltzTraP2 26.3.1", "known_error": "In our tests on 28 metals, its plasma frequencies missed the measured ones by 13% in the median and were mostly too high, most of all in the magnets Fe and FeSn, at 1.7 and 2.6 times the measured."}, "notes": ["BoltzTraP2 interpolated the bands from 258 irreducible k-points. The sums over the Fermi surface are at 300 K, without spin–orbit coupling. The plasma frequency is Drude's, unscreened. All electrons are taken to have one mean free path λ, which isn't calculated. Correlations that make electrons heavier are left out.", "These are the figures of the magnetic order that is given, and can change much with that order."], "caution": "The crystal's structure or ground state is in some doubt; see the notes after the results.", "values": {"plasma_frequency_eV": 2.27, "rms_fermi_velocity_1e5_m_per_s": 2.89, "resistivity_times_mean_free_path_1e-16_ohm_m2": 29.9, "lowest_plasma_frequency_eV": 1.56, "highest_plasma_frequency_eV": 2.56, "resistivity_times_mean_free_path_along_best_axis_1e-16_ohm_m2": 24.2, "resistivity_times_mean_free_path_along_worst_axis_1e-16_ohm_m2": 55.9, "spin_polarisation_of_current_percent": 13}, "structure": {"cell": {"a": 4.164, "b": 13.173, "c": 13.606}, "sites": [["Y", "4a", 0, 0, 0], ["Y", "4c", 0, 0.4391, 0.25], ["Y", "8f", 0, 0.2704, 0.6233], ["Sn", "4c", 0, 0.1072, 0.25], ["Se", "8f", 0, 0.3647, 0.0592]], "relaxed_in": "r²SCAN+rVV10", "starting_structure": "a calculated one from the Alexandria database"}, "ground_state": {"method": "r²SCAN+rVV10", "program": "dft", "energy_above_hull_meV_per_atom": 35, "magnetic_order": "ferromagnetic", "kind_of_order_is_decided_in_this_method": false}, "notes_on_the_results": {"notes": ["The plasma frequency is 2.56 eV along a, 2.54 along b and 1.56 along c, with a root mean square of 2.27.", "The resistivity times λ is 24.2 × 10⁻¹⁶ Ω m² along a, 24.4 along b and 55.9 along c, with a harmonic mean of 29.9.", "The mean plasma frequency is 1.71 eV for the majority spin and 1.49 eV for the minority spin, which add in squares. In these sums the two spins have 0.28 and 0.35 states per eV and atom, with root-mean-square velocities of 3.28 and 2.55 × 10⁵ m/s. With one relaxation time, the current's spin polarisation is 13%, in favour of the majority spin.", "The remaining notes are on the crystal's structure and ground state.", "The magnetic order is undecided, since the lowest states are too close to rank with confidence. DFT often gives a metal weak moments that the real one lacks, so this one's may not be real."]}, "run_times": {"this_property": ["r²SCAN+rVV10 single point with band energies, 5 runs (14 atoms, 240 k-points, spin-polarised): from 43 s (bands at 50 k-points) to 83 s (bands at 320 k-points) on 16 vCPUs (AMD EPYC), summing to 5.1 min.", "BoltzTraP2, band interpolation and Boltzmann transport, 3 runs (14 atoms, 15 bands): from 3 s (50 irreducible k-points) to 4 s (258 irreducible k-points) on 4 vCPUs, summing to 10 s.", "Together these used 82 vCPU-minutes."]}}